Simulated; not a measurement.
{"formula": "C14H12CdO8S", "space_group": "P2/c", "property": "refractive index and optical absorption", "method": {"name": "r²SCAN+rVV10 by independent particles, moved to HSE06's gap, without excitons, local fields, phonons or spin–orbit coupling", "program": "dft", "known_error": "In our tests on 54 crystals with direct gaps over 1.2 eV, it missed the refractive index measured below the gap by 3% on average, while Abbe numbers were about a quarter too high, and absorption near the edge was often only half the measured."}, "notes": ["Local fields would lower the index and the absorption most for light polarised perpendicular to its chains.", "Coordinates of k are in the reciprocal axes of the conventional cell.", "The remaining notes are on the crystal's structure and ground state.", "The gap in r²SCAN+rVV10 is typically 20 to 30% too narrow, by our tests."], "structure": {"cell": {"a": 12.957, "b": 5.191, "c": 12.046, "beta": 116.84}, "sites": [["Cd", "2e", 0, 0.0338, 0.25], ["H", "4g", 0.0828, 0.2565, 0.5983], ["H", "4g", 0.1151, 0.4078, 0.7263], ["H", "4g", 0.1329, 0.3171, 0.1008], ["H", "4g", 0.2808, 0.0048, 0.2373], ["H", "4g", 0.3386, 0.48, 0.9123], ["H", "4g", 0.486, 0.1703, 0.0474], ["C", "4g", 0.1451, 0.3767, 0.423], ["C", "4g", 0.2115, 0.2888, 0.0917], ["C", "4g", 0.2287, 0.4241, 0.0013], ["C", "4g", 0.2933, 0.1118, 0.1671], ["C", "4g", 0.3264, 0.3768, 0.9835], ["C", "4g", 0.3913, 0.0716, 0.1499], ["C", "4g", 0.4086, 0.2015, 0.0587], ["O", "4g", 0.0863, 0.2446, 0.682], ["O", "4g", 0.0778, 0.2643, 0.4567], ["O", "4g", 0.1447, 0.3223, 0.3194], ["O", "4g", 0.4539, 0.2813, 0.8216], ["S", "2f", 0.5, 0.8574, 0.25]], "relaxed_in": "r²SCAN+rVV10", "starting_structure": "a measured one from the Crystallography Open Database"}, "values": {"refractive_index_at_long_wavelengths": 1.78, "electronic_permittivity": 3.15, "refractive_index_at_589_nm": 1.82, "refractive_index_at_589_nm_by_polarisation": {"along b": 1.76, "at 45° from c": 1.81, "at 18° from a": 1.9}, "birefringence_at_long_wavelengths": 0.134, "birefringence_at_589_nm": 0.145, "abbe_number": 21, "onset_of_direct_absorption_at_1_per_μm_eV": 4.4, "onset_above_band_gap_eV": 0.0, "onset_of_direct_absorption_at_10_per_μm_eV": 4.43, "direct_absorption_at_589_nm_per_μm": 0, "efficiency_of_an_ideal_solar_cell_0.5_μm_thick_by_direct_absorption_percent": 0.0}, "ground_state": {"method": "r²SCAN+rVV10", "program": "dft", "energy_above_hull_meV_per_atom": 198, "magnetic_order": "none"}, "notes_on_the_results": {"notes": ["Every transition is moved up by 0.76 eV, which makes the least direct gap 4.40 eV, as in HSE06. That is also its band gap.", "The transition across r²SCAN+rVV10's least direct gap, at the zone-boundary point k = (0, 0.5, 0), is allowed: its Kane energy 2|p|²/m is 1.06 eV, as a mean over polarisations. That is summed over the 2 transitions within about 0.03 eV of the lowest. Another strong transition lies only 0.12 eV higher, and isn't counted.", "Some polarisation reaches 1 per μm at 4.40 eV, and at 4.55 eV all of them do, a spread of 0.16 eV. The first polarisation lies at 48° from a and the last along b, 90° apart.", "Up to 11 eV, the mean ε₂, smoothed by 0.1 eV, has 6 peaks, of which the lowest in energy and the most prominent are 4.0 at 4.7 eV, 2.8 at 5.2 eV, 4.5 at 6.2 eV and 1.3 at 7.6 eV.", "The onsets share the error of HSE06's gap. In our tests on crystals other than halides to which it gave 4 to 6 eV, HSE06 missed 14 measured band gaps by 0.4 eV on average, nearly always too narrow, and 28 edges of absorption by as much, either way.", "The remaining notes are on the crystal's structure and ground state.", "Its volume ends 6% smaller than in the measured structure from which it began. The calculation leaves out thermal and zero-point expansion."]}, "run_times": {"this_property": ["HSE06 single point with band energies (72 atoms, 12 k-points, bands at 6 k-points): 38 s on 32 vCPUs (AMD EPYC).", "r²SCAN+rVV10 single point with independent-particle optics (72 atoms, 32 k-points, 16-point k-mesh for the optics, 316 bands, k·p interpolation between the k-points): 71 s on 16 vCPUs (AMD EPYC).", "r²SCAN+rVV10 single point with independent-particle optics (72 atoms, 32 k-points, 1 k-point for the optics, 109 empty bands): 37 s on 16 vCPUs (AMD EPYC).", "Together these used 49 vCPU-minutes."]}}